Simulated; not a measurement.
{"formula": "Cs2CN2", "space_group": "Immm", "property": "relaxed structure and formation energy", "method": {"name": "r²SCAN+rVV10", "program": "dft"}, "notes": ["A learned potential took the relaxation's first steps, and DFT finished it. No distortion of lower symmetry was looked for, except any that an order of spins or orbitals brings, so the crystal may be unstable against one.", "The hull is built from a list of measured and predicted phases of these elements, in the same method. Most of those were relaxed by a learned potential and then loosely by DFT, which in a few left the potential's cell as it was.", "The formation energy is relative to bcc Cs, graphite and N₂ molecules.", "The gap in r²SCAN+rVV10 is typically 20 to 30% too narrow, by our tests."], "structure": {"cell": {"a": 4.789, "b": 7.072, "c": 8.084}, "sites": [["Cs", "4i", 0, 0, 0.2498], ["C", "2b", 0, 0.5, 0.5], ["N", "4h", 0, 0.3255, 0.5]], "relaxed_in": "r²SCAN+rVV10", "before_relaxation": {"source": "a calculated one from the Alexandria database", "space_group": "Immm", "cell": {"a": 4.994, "b": 7.119, "c": 8.175}, "sites": [["Cs", "4i", 0, 0, 0.2474], ["C", "2b", 0, 0.5, 0.5], ["N", "4h", 0, 0.325, 0.5]]}}, "values": {"formation_energy_eV_per_atom": -0.606, "energy_above_hull_meV_per_atom": 15, "cohesive_energy_eV_per_atom": 4.38, "band_gap_eV": 2.59, "gap_is_direct": true, "least_direct_gap_eV": 2.59, "density_g_per_cm3": 3.71, "volume_Å3_per_atom": 27.38, "magnetic_order": "none", "dimensions_of_bonding": 3, "is_polar": false, "nearest_neighbours_Å": {"C–N": 1.23, "Cs–N": 3.06}, "neighbours": {"Cs": "6 N (2 at 3.06 and 4 at 3.37 Å) and 2 C at 3.13 Å [2 more C at 4.07 Å]", "C": "2 N at 1.23 Å (180° apart) and 4 Cs at 3.13 Å", "N": "1 C at 1.23 Å and 6 Cs (2 at 3.06 and 4 at 3.37 Å)"}, "lowest_mixture_of_other_formulas": [{"formula": "CsCN", "space_group": "Cc", "share_of_atoms": 0.6, "formation_energy_eV_per_atom": -0.383, "structure_is_from": "the Materials Project"}, {"formula": "CsN2", "space_group": "Immm", "share_of_atoms": 0.3, "formation_energy_eV_per_atom": -0.296, "structure_is_from": "our own calculations"}, {"formula": "Cs", "share_of_atoms": 0.1}], "energy_above_that_mixture_meV_per_atom": -287}, "notes_on_the_results": {"notes": ["The crystal lies 15 meV per atom above another structure of this formula, one built by analogy with a form of Rb₂CN₂, in space group C2/m. That structure has a formation energy of −0.621 eV per atom and 23.4 Å³ per atom, and is listed with 5 atoms in its primitive cell. On its own mesh of k-points, that structure's gap is 2.9 eV in r²SCAN+rVV10.", "No moments survive from a start with parallel spins.", "The band gap is direct, at Γ."], "on_the_method": {"known_error": "On compounds with a large volume per atom in our tests, it missed measured formation enthalpies by 0.06 eV per atom and volumes by 1.7% on average. Its competing phases and elements may have used any of our builds. Put on one zero, their energies agreed within 0.13 meV per atom in nine of ten, but about one magnetic run in fifty ended in another state."}}, "run_times": {"relaxation_and_ground_state": ["The learned potential PET-MAD, first guess at the structure, which DFT may not use (5 atoms): 14 s on 4 vCPUs (AMD EPYC).", "r²SCAN+rVV10 single point, 2 runs (5 atoms): 7 s (75 k-points, spin-polarised) and 7 s (288 k-points) on 4 vCPUs (Intel Xeon).", "r²SCAN+rVV10 relaxation (5 atoms, 75 k-points, 6 steps): 8 s on 4 vCPUs (AMD EPYC).", "r²SCAN+rVV10 single point with band energies, 2 runs (5 atoms, 75 k-points): 5 s (bands at 4 k-points) and 8 s (bands at 76 k-points) on 4 vCPUs.", "Together these used 3.3 vCPU-minutes."]}}